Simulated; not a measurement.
{"formula": "Mg3ZnS4", "space_group": "P-43m", "property": "orbital make-up of the electronic states", "method": {"name": "r²SCAN, with Löwdin's projections of the states", "program": "our DFT code", "known_error": "In our tests on 61 crystals, our DFT code and VASP agreed within 0.05 eV on a centre and 1 point on a share nine times in ten, but another choice of orbitals often changes a share by 10 to 60% of itself, and typically moves a centre by 0.1 eV, or by 0.3 for an early metal's d and 0.7 for a metal's p."}, "notes": ["Our DFT code projects the states on free atoms' orbitals, made orthogonal by Löwdin's method, and our own script averages over energy, so counts and shares are approximate.", "A shell's centre is the mean energy of the middle 80% of its filled states, over all its element's atoms, and its marks are the means around their 10% and 90% points. Its count includes its share of the bonds, so a formally empty shell has one too.", "In our tests against measurement (in arXiv:1505.05245 and arXiv:2007.11150), r²SCAN put the d states of Zn and Cd 1.6 to 3.2 eV too high.", "Energies are from the valence-band top, and states are counted down to −17 eV. A shell may have gaps between its marks, so its centre is a mean and needn't be a level. Weight in a distant band can pull a mark far out, and the centre too.", "The shares of the highest filled and the lowest empty state are means over any states that are degenerate with them. Those within 0.3 eV can differ, since a flatter band nearby can outweigh that state.", "The remaining notes are on the crystal's structure and ground state.", "The gap in r²SCAN is typically 20 to 30% too narrow, by our tests."], "caution": "Some of these results are doubtful; see the notes after them.", "structure": {"cell": {"a": 5.594}, "sites": [["Mg", "3c", 0, 0.5, 0.5], ["Zn", "1a", 0, 0, 0], ["S", "4e", 0.2435, 0.2435, 0.2435]], "relaxed_in": "r²SCAN", "starting_structure": "a calculated one from the Alexandria database"}, "values": {"filled_shells": {"Zn 3d": {"electrons_per_atom": 10.0, "centre_eV": -5.38, "lower_mark_eV": -5.5, "upper_mark_eV": -4.8}, "S 3p": {"electrons_per_atom": 5.4, "centre_eV": -1.52, "lower_mark_eV": -3.3, "upper_mark_eV": -0.4}}, "shares_within_0.3_eV_of_the_valence_band_top_percent": {"S 3p": 95, "Zn 3d": 3, "the rest": 2}, "shares_within_0.3_eV_of_the_conduction_band_bottom_percent": {"S 3p": 7, "the rest": 93}, "shares_of_the_highest_filled_state_percent": {"S 3p": 95, "Zn 3d": 3, "the rest": 2}, "shares_of_the_lowest_empty_state_percent": {"S 3p": 3, "the rest": 97}}, "ground_state": {"method": "r²SCAN", "program": "our DFT code", "energy_above_hull_meV_per_atom": 35, "magnetic_order": "none"}, "notes_on_the_results": {"notes": ["The rest of the states lies in shells that aren't named, such as most elements' outer s, or in no orbital, as between the atoms. At the conduction-band bottom it is so large that the named shells are a poor description. Most metals' empty p shells aren't projected on, so their neighbours' counts and shares take in part of that weight."]}, "run_times": {"this_property": ["Our DFT code, r²SCAN single point with density of states (8 atoms, 5×5×5 k-mesh, 10×10×10 k-mesh for the density of states): 11 s on 4 vCPUs (AMD EPYC)."]}}